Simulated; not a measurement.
{"formula": "Ca5Bi3O", "space_group": "I4/mcm", "property": "electric field gradients and quadrupole couplings", "method": {"name": "r²SCAN+rVV10", "program": "dft", "known_error": "In our tests on 74 crystals, 83 quadrupole couplings of various elements lay typically 10% from the measured ones, and within 25% four times in five, though small ones can be far off."}, "notes": ["The gradients are for atoms at rest. Vzz is the tensor's principal value of largest size. A coupling is the size of eQVzz/h, for the isotope's tabulated quadrupole moment Q (Stone, IAEA, INDC(NDS)-0833, 2021, and for Bi arXiv:2503.19488). A site's number counts its element's sites in the structure's order. The gradients are calculated with harder PAW data than usual, which can change the gradients at elements other than Bi by about a tenth.", "Spin–orbit coupling is left out, which can move the gradients at and beside Bi. In our tests it moved some heavy elements' by next to nothing, and Bi's in Bi₂Se₃ by over half."], "caution": "Some of these results are doubtful; see the notes after them.", "values": {"sites": {"Ca1": {"Vzz_1e21_V_per_m2": 2.98, "asymmetry": 0.0, "isotope": "43Ca", "quadrupole_coupling_size_MHz": 2.94, "highest_NQR_line_MHz": 0.631}, "Ca2": {"Vzz_1e21_V_per_m2": -4.96, "asymmetry": 0.13, "isotope": "43Ca", "quadrupole_coupling_size_MHz": 4.9, "highest_NQR_line_MHz": 1.05}, "Bi1": {"Vzz_1e21_V_per_m2": -1.36, "asymmetry": 0.0, "Vzz_axis": "along c (towards a neighbouring Ca)", "isotope": "209Bi", "quadrupole_coupling_size_MHz": 13.9, "highest_NQR_line_MHz": 2.31}, "Bi2": {"Vzz_1e21_V_per_m2": 51.2, "asymmetry": 0.17, "Vzz_axis": "at right angles to c (towards a neighbouring Bi)", "isotope": "209Bi", "quadrupole_coupling_size_MHz": 523, "highest_NQR_line_MHz": 86.9}, "O": {"Vzz_1e21_V_per_m2": -0.39, "asymmetry": 0.0, "isotope": "17O", "quadrupole_coupling_size_MHz": 0.244, "highest_NQR_line_MHz": 0.073}}}, "structure": {"cell": {"a": 8.345, "c": 14.527}, "sites": [["Ca", "4c", 0, 0, 0], ["Ca", "16l", 0.1451, 0.6451, 0.154], ["Bi", "4a", 0, 0, 0.25], ["Bi", "8h", 0.3509, 0.8509, 0], ["O", "4b", 0, 0.5, 0.25]], "relaxed_in": "r²SCAN+rVV10", "starting_structure": "a calculated one from the Alexandria database"}, "ground_state": {"method": "r²SCAN+rVV10", "program": "dft", "energy_above_hull_meV_per_atom": 19, "magnetic_order": "none"}, "notes_on_the_results": {"notes": ["At Bi1, a coarser mesh of k-points changes the gradient by 24%.", "By Löwdin's projections, Bi1's p orbital along the axis of Vzz holds 1.43 electrons, and the two across it 1.41 each on average; Bi2's p orbital along the axis of Vzz holds 1.18 electrons, and the two across it 1.43 each on average. These counts move charge from anions to cations, so they compare only between sites with like neighbours, and to about 0.03 electron. In our tests such counts followed large changes of a gradient, but not always those of about 10%.", "At Ca1, Ca2 and O, a coarser mesh of k-points may change the gradient by up to a quarter, or by 0.04 × 10²¹ V/m² where it is small."]}, "run_times": {"this_property": ["r²SCAN+rVV10 single point with electric field gradients, 2 runs (18 atoms, 800 eV cutoff): 28 s (200 k-points) and 64 s (432 k-points) on 16 vCPUs (AMD EPYC).", "r²SCAN+rVV10 single point (18 atoms, 200 k-points): 21 s on 16 vCPUs (AMD EPYC).", "Together these used 30 vCPU-minutes."]}}